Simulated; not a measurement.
{"formula": "Nb", "space_group": "Im-3m", "property": "dilute substitutional solute", "of": {"solute": "P"}, "method": {"name": "r²SCAN supercell, relaxed in a fixed cell and corrected for its strain", "program": "dft", "known_error": "In pure non-magnetic metals, plain r²SCAN missed 22 measured heats of solution by 0.13 eV on average and up to 0.5, 32 changes of volume by 0.6 Å³ and up to 3.8, with transition metals' the worst, and 18 bindings with a vacancy by 0.07 eV and up to 0.2, and all three heats at saturation were 0.3 to 0.7 eV too high."}, "notes": ["One atom of P took the place of one of Nb in a supercell of 54 atoms that repeats every 9.9 Å, and the atoms were relaxed in the fixed cell.", "No site between the atoms was calculated. Each relaxation kept its starting symmetry, so a lower form with less would have been missed. Zero-point motion and the entropy of vibrations are left out."], "values": {"replaces": "Nb", "heat_of_solution_from_its_element_eV": -1.3, "heat_of_solution_at_saturation_eV": 1.61, "change_of_volume_Å3_per_solute_atom": -6.9, "strongest_binding_with_a_neighbouring_vacancy_eV": 0.66}, "structure": {"cell": {"a": 3.302}, "sites": [["Nb", "2a", 0, 0, 0]], "relaxed_in": "r²SCAN", "starting_structure": "a measured one from the Crystallography Open Database"}, "ground_state": {"method": "r²SCAN", "program": "dft", "energy_above_hull_meV_per_atom": 0, "magnetic_order": "none"}, "notes_on_the_results": {"notes": ["Its heat of solution is −1.30 eV, counted from black P (space group Cmce; measured enthalpies start from red P or else from white P, which lies higher), so dissolving it gives off heat. At saturation the heat is 1.61 eV, with a chemical potential, counted from the element at 0 K, of −2.91 eV for P, in equilibrium with solid Nb₃P from the Materials Project. The higher that is, the less dissolves.", "Relaxing moves the nearest atoms: 14 Nb by 0.04 Å inwards on average. By the cell's stress and the host's bulk modulus, each atom of P would shrink the crystal by 6.9 Å³, or 38% of a mean atom's volume. For the fixed cell's strain, 0.02 eV has been taken off its energy there. No moment was put on the solute.", "Its binding energy with a vacancy of Nb at 3.30 Å is 0.66 eV, so they attract. There the P moves 0.19 Å away from the empty site. With other neighbours it is 0.48 eV for Nb at 2.86 Å. Each is counted from the solute and the vacancy in cells of their own, with every cell corrected for its strain."]}, "run_times": {"this_property": ["Choice of a supercell: 4 s on 16 vCPUs (AMD EPYC).", "r²SCAN single point, 3 runs (1 atom, 6,912 k-points): 3 to 5 s each on 4 vCPUs (AMD EPYC), summing to 12 s.", "r²SCAN single point, 8 runs: from 23 s (53 atoms, 3×3×3 k-mesh, spin-polarised) to 94 s (53 atoms, 128 k-points) on 16 vCPUs (AMD EPYC), summing to 6.9 min.", "r²SCAN relaxation in a fixed cell, 8 runs (3×3×3 k-mesh): from 17 s (54 atoms, 5 steps) to 74 s (53 atoms, 9 steps) on 16 vCPUs (AMD EPYC), summing to 4.8 min.", "Together these used 3.2 vCPU-hours.", "Its runs, timed or not, include those on the perfect crystal, but not any shared ones behind its elements' energies and its competing phases."]}}